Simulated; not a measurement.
{"formula": "ZnInGaO4", "crystal": "ordered InGaZnO4", "space_group": "R3m", "property": "how much a point defect lowers the lattice thermal conductivity", "of": {"defect": "W on Zn's site", "site": "3a (0, 0, -0.0004)", "charge": 4, "unpaired_electrons": 0, "guest's_distance_from_that_site_in_r²SCAN_Å": 0.05, "masses_amu": {"W": 183.8, "Zn": 65.4}, "1e20_per_cm3_as_percent_of_the_atoms": 0.12}, "series": ["Defects on Zn's site in ordered InGaZnO4, at a charge of +4, as scatterers of heat", "W on Zn's site in ordered InGaZnO4, at each charge, as a scatterer of heat", "W on Zn's site in different crystals, at a charge of +4, as a scatterer of heat"], "method": {"programs": "VASP 6.6.1 for the forces, phono3py 4.13 for three-phonon scattering and the Boltzmann equation, FourPhonon 1.3 for four-phonon scattering, and our own scripts for the sum over the three lowest branches, isotope scattering (by Tamura's formula), relaxations, force constants and T-matrix", "steps": ["The defect's spin and starting structure were taken from a separate search of ours in VASP, among several structures. By that search's energies in r²SCAN, set against HSE06's band edges, this is its stable charge for Fermi levels from 0 to 2.09 eV above the valence-band top, in a gap of 3.03 eV.", "It was relaxed in r²SCAN in supercells of 63 and 175 sites, and from r²SCAN's structure in HSE06 and in PBEsol in 63, each at that method's own lattice constants, in a uniform background charge. Its distances and stretching constants are given for the large supercell in r²SCAN, and for the small one in the other two.", "In each of those, force constants were calculated for the guest and its first neighbours, and for any far-moved or spin-bearing atoms and their neighbours, by moves of ±0.02 Å, with symmetry used for equivalent atoms. In r²SCAN's small supercell that was done for the nearest 15 atoms, out to about the second neighbours, and every method takes the outer ones' part from there. HSE06 and PBEsol take the change from the small supercell to the large one from r²SCAN. Further out, to about 9 Å, the change in the force constants comes from the defect's strain and the pure crystal's third-order constants.", "Each phonon's rate of scattering is the T-matrix's, which holds to all orders for one defect in an endless crystal (after Mingo and others, 2010). It's averaged over the defect's orientations, multiplied by the concentration, and added to the phonon's other rates. A rate that is given for a frequency is a weighted mean over the phonons within about 12% of it, each scaled to it as the fourth power (or within about 20% and as the square, for the pure crystal's). So near a sharp resonance it can be far from the rate at that very frequency. Mass and bonds interfere, so their separate parts don't add up to the whole. A resonance here is a frequency at which one scattering channel's phase shift rises through an odd multiple of π/2, where that channel scatters as strongly as it can. It may be sharp or very broad, and is counted only if the shift goes on by at least 0.1π before it falls back. The shifts are found with the crystal's spectrum smoothed over about 0.2% of its highest frequency, so a resonance that needs a sharper feature of that spectrum, such as a flat band's edge, isn't counted. In 200 tests on coarser grids of frequencies and wavevectors, 96% gave the same result within 3%. In the others the lowest resonance moved by up to 60%, or was found on only one grid.", "The pure crystal was relaxed in each method, at 0 K and with no thermal expansion. HSE06's was relaxed in r²SCAN with the hybrid's change in the forces and stress added, as found in a supercell of 63 atoms.", "Its harmonic force constants come from moving each atom by ±0.02 Å, in r²SCAN in a supercell of 224 atoms. HSE06's and PBEsol's are those, plus the method's own difference from r²SCAN in 63 atoms. Each supercell has one k-point, away from Γ, and a cutoff of 420 eV. The dipoles' long-range part has VASP's Born charges in PBEsol, and the electronic permittivity in r²SCAN from our DFT code. It's multiplied by 1.07 in HSE06 and 0.89 in PBEsol, as fitted to their distant force constants.", "Its third- and fourth-order constants were fitted to the forces in small, randomly shaken supercells, in r²SCAN and in PBEsol. HSE06 has no fit of its own. It takes r²SCAN's, with the third order multiplied by 0.97, the ratio of the two methods' cubic forces in one shaken supercell.", "The conductivity is the lattice's alone, with three-phonon, four-phonon and natural isotope scattering, and is a mean over directions unless one is named. Relaxation times were summed over a mesh of 4,761 wavevectors, except in the three lowest branches, which our own script summed over 6,000 distinct ones that crowd towards Γ. There the three- and four-phonon rates are interpolated, with the three-phonon ones near Γ calculated on meshes two and four times as fine. For longer waves than were calculated, both are taken to fall as the square of the frequency. What the full solution of the Boltzmann equation adds to the relaxation times' result was taken from a mesh of 729 wavevectors, and the tunnelling between branches was added."], "known_error": "This method missed our pass mark against measurements at 300 K. For 11 impurities that give few free carriers, r²SCAN's added thermal resistivity is typically off by a factor of 1.6, either way, where the mark was 1.5. The worst three are off by 2.5 to 3, and the conductivity itself typically by 22%. Of 21 pairs of their samples that differ clearly, 15 are in the right order. A twelfth impurity gave no result. No oxide is in that check. It's much worse for dopants that give free carriers. For five in Si, 3C-SiC and GaN, the measured added resistivity is typically four times r²SCAN's, and can be far more, probably because the carriers' own scattering is left out. So these values aren't those of a crystal with that many free carriers. The change in the force constants is cut off beyond the nearest atoms, in every method alike. Against r²SCAN's own forces for a frozen sound wave, on ten dopants, that put the bonds' part of the scattering off by about 10% in the middle of the acoustic band, and by a typical factor of 1.5 (2.7 at worst) at the lowest frequencies tested, either way. Against published calculations of 12 defects, r²SCAN's added resistivity is within 40% for nine. For three shallow dopants it's about two to four times smaller than theirs, which we haven't explained."}, "results": {"r²SCAN": {"mean_conductivity_at_300_K_without_free_carriers_W_per_m_K": {"pure": 24.6, "1e17 per cm³": 24.6, "1e18 per cm³": 24.3, "1e19 per cm³": 22.3, "1e20 per cm³": 15.6, "1e21 per cm³": 8.01}, "defects_per_cm3_that_lower_it_by": {"a tenth": 1.1e+19, "half": 2.5e+20}, "with_1e20_defects_per_cm3": {"fall_at_300_K_percent": 37, "added_thermal_resistivity_at_300_K_m_K_per_kW": 24, "conductivity_at_300_K_with_part_of_the_scattering_W_per_m_K": {"the change of mass alone": 19.4, "the change of the bonds alone": 16.9}, "other_conductivities_W_per_m_K": {"across c, at 300 K": {"pure": 27.8, "with_defects": 17.0}, "along c, at 300 K": {"pure": 18.2, "with_defects": 12.8}, "at 200 K": {"pure": 43.5, "with_defects": 23.6}, "at 400 K": {"pure": 17.2, "with_defects": 11.9}, "at 600 K": {"pure": 10.6, "with_defects": 8.13}, "with boundaries that limit free paths to 20 nm, at 300 K": {"pure": 5.76, "with_defects": 3.97}, "with boundaries that limit free paths to 100 nm, at 300 K": {"pure": 10.4, "with_defects": 5.95}, "with boundaries that limit free paths to 1000 nm, at 300 K": {"pure": 17.0, "with_defects": 9.32}}, "below_which_half_of_the_heat_is_carried_by_relaxation_times_at_300_K": {"frequency_THz": {"pure": 1.7}, "free_path_nm": {"pure": 180}}, "mean_scattering_rates_of_phonons_at_300_K_per_ns": {"0.5 THz": {"by_the_defects": 0.094, "by_their_mass_alone": 0.019, "by_their_bonds_alone": 0.074, "in_the_pure_crystal": 1.8}, "1 THz": {"by_the_defects": 2.0, "by_their_mass_alone": 0.4, "by_their_bonds_alone": 1.6, "in_the_pure_crystal": 8.0}, "1.5 THz": {"by_the_defects": 16, "by_their_mass_alone": 3.8, "by_their_bonds_alone": 13, "in_the_pure_crystal": 21}, "2 THz": {"by_the_defects": 130, "by_their_mass_alone": 41, "by_their_bonds_alone": 99, "in_the_pure_crystal": 37}, "3 THz": {"by_the_defects": 150, "by_their_mass_alone": 43, "by_their_bonds_alone": 120, "in_the_pure_crystal": 130}, "4 THz": {"by_the_defects": 180, "by_their_mass_alone": 43, "by_their_bonds_alone": 140, "in_the_pure_crystal": 170}}}, "lowest_resonance": {"frequency_THz": 2.2}, "the_guest's_neighbours": [{"to": "3 O", "distance_Å": 1.8, "stretching_constant_eV_per_Å2": 32.2}, {"to": "1 O", "distance_Å": 1.81, "stretching_constant_eV_per_Å2": 28.1}, {"to": "1 O", "distance_Å": 2.34, "stretching_constant_eV_per_Å2": -1.4}], "Zn's_neighbours_in_the_pure_crystal": [{"to": "1 O", "distance_Å": 1.97, "stretching_constant_eV_per_Å2": 5.5}, {"to": "3 O", "distance_Å": 2.0, "stretching_constant_eV_per_Å2": 4.9}, {"to": "1 O", "distance_Å": 2.52, "stretching_constant_eV_per_Å2": -0.7}], "principal_stiffnesses_against_moving_that_atom_alone_eV_per_Å2": {"W": [46.1, 64.0, 64.0], "Zn in the pure crystal": [10.4, 10.4, 11.0]}}, "HSE06": {"mean_conductivity_at_300_K_without_free_carriers_W_per_m_K": {"pure": 25.5, "1e17 per cm³": 25.5, "1e18 per cm³": 25.2, "1e19 per cm³": 23.2, "1e20 per cm³": 16.2, "1e21 per cm³": 8.4}, "defects_per_cm3_that_lower_it_by": {"a tenth": 1.1e+19, "half": 2.6e+20}, "with_1e20_defects_per_cm3": {"fall_at_300_K_percent": 36, "added_thermal_resistivity_at_300_K_m_K_per_kW": 22, "conductivity_at_300_K_with_part_of_the_scattering_W_per_m_K": {"the change of mass alone": 20.0, "the change of the bonds alone": 17.7}, "other_conductivities_W_per_m_K": {"across c, at 300 K": {"pure": 28.7, "with_defects": 17.6}, "along c, at 300 K": {"pure": 19.1, "with_defects": 13.5}, "at 200 K": {"pure": 44.8, "with_defects": 24.4}, "at 400 K": {"pure": 17.8, "with_defects": 12.3}, "at 600 K": {"pure": 11.0, "with_defects": 8.44}, "with boundaries that limit free paths to 20 nm, at 300 K": {"pure": 5.88, "with_defects": 4.06}, "with boundaries that limit free paths to 100 nm, at 300 K": {"pure": 10.7, "with_defects": 6.11}, "with boundaries that limit free paths to 1000 nm, at 300 K": {"pure": 17.4, "with_defects": 9.55}}, "below_which_half_of_the_heat_is_carried_by_relaxation_times_at_300_K": {"frequency_THz": {"pure": 1.7}, "free_path_nm": {"pure": 180}}, "mean_scattering_rates_of_phonons_at_300_K_per_ns": {"0.5 THz": {"by_the_defects": 0.086, "by_their_mass_alone": 0.017, "by_their_bonds_alone": 0.067, "in_the_pure_crystal": 1.7}, "1 THz": {"by_the_defects": 1.7, "by_their_mass_alone": 0.37, "by_their_bonds_alone": 1.3, "in_the_pure_crystal": 8.2}, "1.5 THz": {"by_the_defects": 13, "by_their_mass_alone": 3.2, "by_their_bonds_alone": 9.7, "in_the_pure_crystal": 20}, "2 THz": {"by_the_defects": 91, "by_their_mass_alone": 30, "by_their_bonds_alone": 64, "in_the_pure_crystal": 35}, "3 THz": {"by_the_defects": 130, "by_their_mass_alone": 40, "by_their_bonds_alone": 100, "in_the_pure_crystal": 120}, "4 THz": {"by_the_defects": 180, "by_their_mass_alone": 46, "by_their_bonds_alone": 140, "in_the_pure_crystal": 170}}}, "lowest_resonance": {"frequency_THz": 2.4}, "the_guest's_neighbours": [{"to": "3 O", "distance_Å": 1.79, "stretching_constant_eV_per_Å2": 33.4}, {"to": "1 O", "distance_Å": 1.81, "stretching_constant_eV_per_Å2": 27.9}, {"to": "1 O"}], "Zn's_neighbours_in_the_pure_crystal": [{"to": "1 O", "distance_Å": 1.98, "stretching_constant_eV_per_Å2": 5.2}, {"to": "3 O", "distance_Å": 2.0, "stretching_constant_eV_per_Å2": 4.9}, {"to": "1 O", "distance_Å": 2.54, "stretching_constant_eV_per_Å2": -0.8}], "principal_stiffnesses_against_moving_that_atom_alone_eV_per_Å2": {"W": [47.5, 68.3, 68.5], "Zn in the pure crystal": [10.7, 10.7, 10.9]}}, "PBEsol": {"mean_conductivity_at_300_K_without_free_carriers_W_per_m_K": {"pure": 23.3, "1e17 per cm³": 23.3, "1e18 per cm³": 23.1, "1e19 per cm³": 21.2, "1e20 per cm³": 14.9, "1e21 per cm³": 7.61}, "defects_per_cm3_that_lower_it_by": {"a tenth": 1.2e+19, "half": 2.5e+20}, "with_1e20_defects_per_cm3": {"fall_at_300_K_percent": 36, "added_thermal_resistivity_at_300_K_m_K_per_kW": 24, "conductivity_at_300_K_with_part_of_the_scattering_W_per_m_K": {"the change of mass alone": 18.5, "the change of the bonds alone": 16.2}, "other_conductivities_W_per_m_K": {"across c, at 300 K": {"pure": 26.2, "with_defects": 16.1}, "along c, at 300 K": {"pure": 17.5, "with_defects": 12.4}, "at 200 K": {"pure": 41.0, "with_defects": 22.5}, "at 400 K": {"pure": 16.3, "with_defects": 11.4}, "at 600 K": {"pure": 10.2, "with_defects": 7.85}, "with boundaries that limit free paths to 20 nm, at 300 K": {"pure": 5.48, "with_defects": 3.78}, "with boundaries that limit free paths to 100 nm, at 300 K": {"pure": 9.81, "with_defects": 5.67}, "with boundaries that limit free paths to 1000 nm, at 300 K": {"pure": 16.0, "with_defects": 8.91}}, "below_which_half_of_the_heat_is_carried_by_relaxation_times_at_300_K": {"frequency_THz": {"pure": 1.6}, "free_path_nm": {"pure": 190}}, "mean_scattering_rates_of_phonons_at_300_K_per_ns": {"0.5 THz": {"by_the_defects": 0.1, "by_their_mass_alone": 0.02, "by_their_bonds_alone": 0.079, "in_the_pure_crystal": 1.9}, "1 THz": {"by_the_defects": 2.2, "by_their_mass_alone": 0.45, "by_their_bonds_alone": 1.6, "in_the_pure_crystal": 8.4}, "1.5 THz": {"by_the_defects": 17, "by_their_mass_alone": 4.4, "by_their_bonds_alone": 12, "in_the_pure_crystal": 22}, "2 THz": {"by_the_defects": 150, "by_their_mass_alone": 57, "by_their_bonds_alone": 100, "in_the_pure_crystal": 40}, "3 THz": {"by_the_defects": 160, "by_their_mass_alone": 52, "by_their_bonds_alone": 130, "in_the_pure_crystal": 120}, "4 THz": {"by_the_defects": 150, "by_their_mass_alone": 34, "by_their_bonds_alone": 130, "in_the_pure_crystal": 190}}}, "lowest_resonance": {"frequency_THz": 2.2}, "the_guest's_neighbours": [{"to": "3 O", "distance_Å": 1.81, "stretching_constant_eV_per_Å2": 30.3}, {"to": "1 O", "distance_Å": 1.83, "stretching_constant_eV_per_Å2": 25.6}, {"to": "1 O", "stretching_constant_eV_per_Å2": -0.2}], "Zn's_neighbours_in_the_pure_crystal": [{"to": "1 O", "distance_Å": 1.97, "stretching_constant_eV_per_Å2": 5.4}, {"to": "3 O", "distance_Å": 2.0, "stretching_constant_eV_per_Å2": 4.7}, {"to": "1 O", "distance_Å": 2.52, "stretching_constant_eV_per_Å2": -0.7}], "principal_stiffnesses_against_moving_that_atom_alone_eV_per_Å2": {"W": [43.9, 61.1, 61.2], "Zn in the pure crystal": [10.0, 10.0, 10.5]}}}, "structure": {"host": {"cell_in_Å": {"r²SCAN": {"a": 3.317, "c": 25.809}, "HSE06": {"a": 3.313, "c": 25.837}, "PBEsol": {"a": 3.317, "c": 25.791}}, "sites_in_r²SCAN": [["Zn", "3a", 0.0, 0.0, -0.0004], ["In", "3a", 0.0, 0.0, 0.2153], ["Ga", "3a", 0.0, 0.0, 0.4313], ["O", "3a", 0.0, 0.0, 0.0973], ["O", "3a", 0.0, 0.0, 0.3548], ["O", "3a", 0.0, 0.0, 0.507], ["O", "3a", 0.0, 0.0, 0.9232]], "starting_structure": "a calculated one from the Materials Project"}, "the_guest's_place_in_r²SCAN_as_fractions_of_the_cell": [0.001, 0.0, 0.998], "nearby_atoms_in_r²SCAN_in_Å_from_the_guest_with_x_along_a_and_y_in_the_plane_of_a_and_b": [["W", 0.0, 0.0, 0.0], ["O", -1.53, -0.88, 0.34], ["O", 0.0, 1.77, 0.34], ["O", 1.53, -0.88, 0.34], ["O", 0.0, 0.0, -1.81], ["O", 0.0, 0.0, 2.34], ["Ga", -1.66, -0.96, 2.85], ["Ga", 0.0, 1.92, 2.85], ["Ga", 1.66, -0.96, 2.85], ["Zn", 1.69, -3.05, -0.04], ["Zn", -3.48, 0.06, -0.04], ["Zn", 1.8, 2.99, -0.04], ["Zn", -1.8, 2.99, -0.04], ["Zn", 3.49, 0.06, -0.04], ["Zn", -1.69, -3.05, -0.04]]}, "notes": {"on all the methods": ["These values are for this defect alone, spread at random, with no clusters or precipitates. The higher concentrations may be far more than the crystal can dissolve.", "A charged defect comes with free carriers or with other defects that balance its charge, and their own scattering is left out, as is any heat that carriers conduct. For a shallow dopant, the free carriers can scatter more than the dopant does.", "The charge's pull on the ions is included only within the supercell. In 16 tests in r²SCAN, carrying it on to 11 Å by Coulomb's law typically raised the added resistivity by about 10% (from −4 to +21%), so it's probably a little low here, unless other charges screen that pull. The rates at the lowest frequencies typically rose by half, and at most nearly threefold, while some others fell. In 56 more tests it moved the lowest resonance by over 10% in about a tenth, and at most by a factor of two.", "In r²SCAN the defect has less symmetry in the small supercell than in the large one. So where HSE06 and PBEsol split neighbours or stiffnesses that are alike in r²SCAN, that's probably their small supercell's doing.", "Spin–orbit coupling is left out.", "In r²SCAN, the added resistivity at 1e20 per cm³ changes by 0.19% without the finest mesh of wavevectors, by relaxation times, and by 14% if the second neighbours' own force constants come from the strain alone.", "The real material's atoms are disordered, which scatters phonons strongly. This ordered model conducts much better, so a defect lowers its conductivity by a larger share.", "The pure crystal's own force constants and scattering rates were calculated once beforehand, in 1,491 core-hours, which the runs below leave out.", "VASP prints its BRMIX warning once in a charged cell's first, rough run, since that starts from neutral atoms' density. That one is harmless."]}, "run_times": ["r²SCAN relaxation in VASP (63 atoms): 977 s on 16 vCPUs (AMD EPYC).", "r²SCAN force constants in VASP, 2 runs (63 atoms): 2,997 to 5,646 s each on 16 vCPUs (AMD EPYC, Intel Xeon).", "the change in the force constants, and the supercell's stability, 4 runs: 1 to 3 s each on 4 vCPUs (AMD EPYC, Intel Xeon).", "r²SCAN relaxation in VASP, 2 runs (175 atoms): 1,301 to 1,850 s each on 32 vCPUs (AMD EPYC, Intel Xeon).", "r²SCAN force constants in VASP, 4 runs (175 atoms): 3,125 to 4,762 s each on 32 vCPUs (AMD EPYC, Intel Xeon).", "the T-matrix, and the Boltzmann equation in phono3py, 3 runs: 194 to 281 s each on 16 vCPUs (AMD EPYC, Intel Xeon).", "the scattering's phase shifts, for any resonances, 3 runs: 78 to 87 s each on 16 vCPUs (AMD EPYC, Intel Xeon).", "HSE06 relaxation in VASP (63 atoms): 1,450 s on 16 vCPUs (AMD EPYC).", "HSE06 force constants in VASP, 5 runs (63 atoms): 1,789 to 3,796 s each on 16 vCPUs (AMD EPYC, Intel Xeon).", "PBEsol relaxation in VASP (63 atoms): 261 s on 16 vCPUs (AMD EPYC).", "PBEsol force constants in VASP (63 atoms): 1,655 s on 16 vCPUs (AMD EPYC)."]}